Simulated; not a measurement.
{"material": "amorphous SiO₂/largely crystalline HfO₂ with an oxide layer of 75% Y and 25% Eu", "family": "dipole layers between amorphous silica and largely crystalline hafnia", "design": {"dopant": "Y", "codopant": "Eu", "share": 25}, "added_cations_1e14_per_cm2": {"Eu": 1.81, "Y": 5.44}, "method": "Learned potentials made this structure. NEP89 quenched the two films, and PET-MAD relaxed them, and then, with every mass set to 25 u, melted the middle of the stack at 5000 K, held it at 3200 K for 4.5 ps, cooled it to 1400 K in 9 ps and then to 100 K, and relaxed it. r²SCAN in VASP at 420 eV (PAW, Γ point, dipole correction) then relaxed it for up to 12 steps, towards 0.12 eV/Å. Atoms tagged 0 stayed where the potentials put them, and those tagged 2 moved as one body. A threshold shift is the vacuum step of a blank, which is the same stack with a layer of HfO₂, less this stack's. The learned potential is poor for open 4f shells, so it melted Y in place of Eu, and only the DFT relaxation tells the two apart. There Eu is trivalent, with its 4f electrons held in the core, so their levels are left out of the gap. Our DFT code has no PAW file of Eu, Gd or Yb with 4f in the core, so VASP calculated these cells. The undoped ones are our DFT code's.", "check_against_measurements": "This method missed its check: for six elements, differences between mean shifts were 0.32 V off, where 0.25 was allowed and predicting no change gives 0.44. That supports a large change's direction, and not its size. The other quantities are unchecked. No measured shift was compared for Eu. Measured with Y alone, in other stacks: −0.14 V for 0.1 nm of its oxide, and −0.22 V for 0.7 nm (Zheng et al., IEEE Transactions on Electron Devices, 2022).", "limits": "There is no silicon channel, gate metal or fixed charge, and the layer was put at the interface by hand. The potentials have no explicit long-range electrostatics. PET-MAD's energies favour large dipoles more than r²SCAN's do, so it probably exaggerates differences between layers. The slab's free faces can set its gap. The melt's height is fixed by an assumed volume for each oxide, which the added thickness mostly repeats.", "note": "This is one small glass. Its step scatters from glass to glass by 0.6 to 1.2 V, depending on the layer, so only the mean of many is a prediction. A state's shares are of its weight inside VASP's PAW spheres, and another division would give other shares.", "zero_of_the_shifts": "The blank only adds HfO₂ to HfO₂, which should shift nothing, yet its vacuum step lies 0.26 ± 0.05 V from that of the stack with no layer, for an unknown cause. So the zero of these shifts is unsure by about that much, and those from the blank were mostly more negative than the measured ones.", "threshold_shift_of_all_cells_V": {"mean": -0.601, "standard_error": 0.073, "cells": 128, "mean_from_the_stack_with_no_layer": -0.336}, "r2SCAN": {"vacuum_step_hafnia_less_silica_eV": 0.296, "slab_gap_eV": 3.443, "highest_filled_state_shares": {"Si": 0.0, "O": 0.92, "Hf": 0.06, "Y": 0.02, "Eu": 0.0}, "lowest_empty_state_shares": {"Si": 0.1, "O": 0.3, "Hf": 0.0, "Y": 0.55, "Eu": 0.05}, "threshold_shift_V": -2.698, "largest_force_left_eV_per_angstrom": 0.078, "dopants": {"Eu": {"effective_coordination_number": 5.42, "oxygen_bond_angstrom": 2.334, "share_of_its_oxygens_on_Si": 0.82, "share_of_its_oxygens_on_Hf": 0.27}, "Y": {"effective_coordination_number": 4.69, "oxygen_bond_angstrom": 2.246, "share_of_its_oxygens_on_Si": 0.72, "share_of_its_oxygens_on_Hf": 0.32}}, "Si_O_Si_bridges": 39, "oxygens_on_one_Si": 18, "O_O_bonds": 0}, "structure_from_the_learned_potentials": {"cell_angstrom": [10.5, 10.5, 29.0], "elements": "Si O O O O O Si Si Si O O Si O O O O Si O Si O O Si Si O O O Si O O Si O O Si Si O Si O Si O O Si Si Si O O O O O Si O O O O O O O O O Si O O O Si O Si O Si O O O Si O Hf Hf Hf O O O O O O O O O O O O Hf Hf Hf O O Hf Hf Hf O Hf Hf O Hf Hf O O O O O Hf O O O Hf Hf O Hf O O O Hf O Hf O O O O O O O O Hf O O O O O O Hf Hf Hf O Hf O O O O O O O Y Eu O O Y O O Y Eu O O O Y O O Y Y", "tags": "11100010111010010101100000010100011110001100100101010010101101101001010122221122211221111112112221212121112211112111221221111222221221212221112211111111111111111111", "positions_angstrom": [[9.211, 5.841, 11.274], [9.68, 7.375, 11.18], [5.067, 9.889, 10.054], [1.648, 9.165, 5.593], [3.771, 7.743, 5.215], [7.476, 1.032, 5.856], [9.866, 2.953, 13.34], [8.667, 5.42, 8.269], [7.12, 4.053, 12.42], [2.517, 9.681, 11.06], [6.121, 3.752, 11.138], [5.131, 8.196, 6.002], [9.244, 0.474, 16.342], [7.151, 5.95, 8.149], [3.136, 3.356, 7.158], [4.623, 8.445, 12.185], [9.757, 3.975, 6.247], [7.905, 5.488, 12.168], [4.71, 3.02, 7.13], [4.034, 2.005, 10.91], [1.674, 4.15, 9.456], [0.182, 9.459, 6.209], [2.316, 7.725, 5.911], [6.136, 0.165, 7.878], [9.752, 8.157, 5.872], [8.655, 4.036, 7.435], [6.038, 0.501, 6.319], [5.081, 10.404, 13.976], [9.465, 2.635, 5.442], [1.435, 4.896, 10.918], [4.958, 1.707, 6.192], [1.26, 6.576, 5.492], [10.224, 6.617, 6.057], [4.003, 9.005, 10.84], [9.235, 2.73, 14.813], [5.391, 2.552, 10.284], [8.443, 3.0, 12.354], [5.891, 5.716, 7.16], [1.317, 1.88, 8.46], [0.708, 3.971, 6.964], [6.469, 10.468, 9.473], [2.308, 3.565, 13.524], [0.189, 0.71, 8.619], [9.818, 6.382, 7.628], [3.759, 8.19, 14.612], [0.458, 9.828, 7.785], [9.933, 0.17, 5.493], [6.62, 1.433, 10.279], [9.016, 1.282, 6.21], [10.463, 4.811, 11.671], [6.062, 6.858, 5.986], [0.105, 0.272, 10.165], [9.345, 1.273, 7.83], [4.539, 5.926, 8.052], [3.608, 7.769, 9.836], [2.402, 7.455, 7.522], [1.709, 6.428, 10.676], [9.585, 5.311, 5.319], [4.981, 8.827, 13.742], [2.365, 4.01, 11.931], [4.741, 8.423, 7.573], [6.109, 1.841, 16.221], [9.238, 9.901, 15.055], [5.104, 2.772, 8.675], [7.238, 7.462, 15.33], [5.697, 9.625, 5.496], [1.774, 3.389, 8.029], [8.962, 5.221, 9.793], [5.662, 4.224, 6.561], [3.418, 4.161, 14.489], [3.788, 7.325, 8.328], [7.819, 9.812, 9.994], [4.307, 4.559, 23.345], [7.807, 9.811, 23.363], [6.056, 1.894, 22.248], [7.807, 0.779, 21.971], [5.542, 4.84, 16.743], [9.593, 4.672, 19.975], [6.058, 8.517, 23.732], [4.308, 3.306, 21.76], [7.81, 8.56, 21.778], [2.825, 8.772, 17.993], [7.551, 10.318, 18.546], [6.054, 5.706, 23.778], [6.053, 0.46, 23.784], [6.013, 7.472, 16.443], [6.124, 2.15, 20.056], [2.3, 6.344, 18.228], [4.155, 8.514, 19.6], [6.241, 6.202, 18.072], [6.105, 7.76, 20.045], [4.307, 0.778, 21.963], [9.582, 6.147, 18.551], [0.805, 3.506, 19.485], [4.306, 9.813, 23.36], [0.806, 0.78, 21.964], [0.806, 4.56, 23.35], [7.839, 3.603, 19.646], [4.309, 8.558, 21.777], [6.133, 1.234, 18.121], [7.805, 4.558, 23.349], [0.702, 5.019, 18.043], [2.557, 0.463, 23.781], [4.798, 10.258, 18.685], [2.587, 6.527, 16.282], [2.691, 4.627, 19.417], [2.558, 7.149, 22.257], [9.553, 3.267, 23.724], [9.638, 9.895, 19.883], [4.33, 6.715, 18.534], [4.328, 3.53, 19.683], [0.937, 8.909, 19.616], [9.56, 8.519, 23.734], [7.944, 8.711, 19.689], [0.87, 10.46, 18.18], [2.397, 7.353, 20.139], [7.807, 6.034, 21.965], [9.556, 1.897, 22.252], [0.744, 3.742, 13.975], [9.558, 7.15, 22.258], [2.558, 5.707, 23.778], [8.006, 4.915, 17.975], [9.582, 7.385, 20.179], [9.566, 2.14, 20.089], [2.463, 2.129, 20.012], [2.558, 3.267, 23.716], [0.802, 3.307, 21.766], [9.558, 0.462, 23.785], [2.557, 1.896, 22.247], [7.806, 3.307, 21.763], [7.919, 2.358, 18.065], [9.556, 5.707, 23.778], [0.808, 6.032, 21.964], [0.422, 2.379, 17.821], [0.807, 8.557, 21.776], [9.46, 0.852, 18.445], [0.807, 9.814, 23.359], [6.057, 7.149, 22.257], [6.056, 3.265, 23.717], [2.871, 0.635, 18.482], [7.814, 5.969, 15.308], [0.052, 1.778, 12.43], [4.308, 6.032, 21.96], [2.557, 8.519, 23.73], [6.012, 4.696, 19.626], [6.299, 7.869, 14.008], [2.619, 9.958, 20.157], [4.396, 1.654, 14.964], [0.654, 1.553, 15.792], [7.989, 7.421, 18.185], [0.562, 7.564, 18.047], [2.13, 8.767, 15.979], [4.245, 2.254, 18.15], [2.766, 0.696, 16.289], [4.423, 6.022, 15.286], [2.089, 1.347, 11.442], [8.43, 8.566, 15.507], [6.394, 3.876, 13.83], [0.4, 9.783, 14.983], [7.434, 3.814, 15.89], [2.568, 1.936, 13.54], [8.688, 10.394, 13.609], [0.848, 8.258, 10.209], [8.644, 0.648, 11.637]]}, "structure_after_r2SCAN": {"cell_angstrom": [10.5, 10.5, 29.0], "elements": "Si O O O O O Si Si Si O O Si O O O O Si O Si O O Si Si O O O Si O O Si O O Si Si O Si O Si O O Si Si Si O O O O O Si O O O O O O O O O Si O O O Si O Si O Si O O O Si O Hf Hf Hf O O O O O O O O O O O O Hf Hf Hf O O Hf Hf Hf O Hf Hf O Hf Hf O O O O O Hf O O O Hf Hf O Hf O O O Hf O Hf O O O O O O O O Hf O O O O O O Hf Hf Hf O Hf O O O O O O O Y Eu O O Y O O Y Eu O O O Y O O Y Y", "tags": "11100010111010010101100000010100011110001100100101010010101101101001010122221122211221111112112221212121112211112111221221111222221221212221112211111111111111111111", "positions_angstrom": [[9.192, 5.876, 11.269], [9.67, 7.403, 11.2], [4.981, 9.958, 9.993], [1.648, 9.165, 5.593], [3.771, 7.743, 5.215], [7.476, 1.032, 5.856], [9.844, 3.031, 13.213], [8.667, 5.42, 8.269], [7.08, 4.125, 12.336], [2.53, 9.632, 11.106], [6.13, 3.838, 11.019], [5.131, 8.196, 6.002], [9.364, 0.342, 16.096], [7.151, 5.95, 8.149], [3.136, 3.356, 7.158], [4.768, 8.35, 12.042], [9.757, 3.975, 6.247], [7.848, 5.561, 12.097], [4.71, 3.02, 7.13], [4.054, 2.072, 10.934], [1.656, 4.134, 9.459], [0.182, 9.459, 6.209], [2.316, 7.725, 5.911], [6.136, 0.165, 7.878], [9.752, 8.157, 5.872], [8.655, 4.036, 7.435], [6.038, 0.501, 6.319], [5.125, 10.391, 13.716], [9.465, 2.635, 5.442], [1.412, 4.905, 10.91], [4.958, 1.707, 6.192], [1.26, 6.576, 5.492], [10.224, 6.617, 6.057], [4.017, 8.988, 10.816], [9.222, 2.686, 14.653], [5.4, 2.587, 10.275], [8.4, 3.082, 12.259], [5.891, 5.716, 7.16], [1.317, 1.88, 8.46], [0.708, 3.971, 6.964], [6.43, 10.478, 9.473], [2.291, 3.542, 13.484], [0.189, 0.71, 8.619], [9.818, 6.382, 7.628], [3.965, 8.095, 14.454], [0.458, 9.828, 7.785], [9.933, 0.17, 5.493], [6.602, 1.443, 10.272], [9.016, 1.282, 6.21], [10.439, 4.83, 11.682], [6.062, 6.858, 5.986], [0.099, 0.239, 10.145], [9.345, 1.273, 7.83], [4.539, 5.926, 8.052], [3.596, 7.764, 9.822], [2.402, 7.455, 7.522], [1.677, 6.431, 10.625], [9.585, 5.311, 5.319], [5.145, 8.791, 13.584], [2.364, 4.045, 11.912], [4.741, 8.423, 7.573], [6.221, 1.717, 15.95], [9.376, 9.758, 14.841], [5.104, 2.772, 8.675], [7.404, 7.342, 15.083], [5.697, 9.625, 5.496], [1.774, 3.389, 8.029], [8.992, 5.238, 9.785], [5.662, 4.224, 6.561], [3.463, 4.016, 14.432], [3.788, 7.325, 8.328], [7.774, 9.798, 9.971], [4.397, 4.458, 23.007], [7.898, 9.71, 23.025], [6.147, 1.793, 21.91], [7.897, 0.678, 21.633], [5.62, 4.735, 16.571], [9.692, 4.57, 19.658], [6.149, 8.416, 23.394], [4.398, 3.204, 21.422], [7.901, 8.459, 21.44], [2.915, 8.665, 17.708], [7.655, 10.227, 18.27], [6.145, 5.605, 23.44], [6.144, 0.359, 23.446], [6.166, 7.326, 16.179], [6.207, 2.047, 19.732], [2.401, 6.233, 17.934], [4.248, 8.416, 19.29], [6.343, 6.134, 17.868], [6.209, 7.648, 19.699], [4.397, 0.677, 21.625], [9.692, 6.047, 18.25], [0.912, 3.416, 19.19], [4.397, 9.712, 23.022], [0.897, 0.678, 21.626], [0.897, 4.459, 23.012], [7.944, 3.507, 19.347], [4.4, 8.457, 21.438], [6.236, 1.108, 17.846], [7.896, 4.457, 23.01], [0.805, 4.92, 17.762], [2.647, 0.362, 23.443], [4.896, 10.144, 18.384], [2.692, 6.407, 15.993], [2.805, 4.514, 19.094], [2.649, 7.047, 21.919], [9.644, 3.166, 23.385], [9.742, 9.784, 19.556], [4.418, 6.63, 18.223], [4.434, 3.424, 19.357], [1.042, 8.809, 19.304], [9.65, 8.418, 23.396], [8.061, 8.612, 19.378], [0.983, 10.376, 17.893], [2.489, 7.25, 19.816], [7.898, 5.933, 21.627], [9.646, 1.796, 21.914], [0.734, 3.76, 13.916], [9.649, 7.049, 21.92], [2.649, 5.606, 23.44], [8.09, 4.835, 17.71], [9.685, 7.284, 19.858], [9.648, 2.045, 19.779], [2.567, 2.033, 19.697], [2.648, 3.166, 23.378], [0.893, 3.205, 21.428], [9.648, 0.361, 23.447], [2.647, 1.795, 21.908], [7.897, 3.206, 21.425], [8.006, 2.265, 17.767], [9.647, 5.606, 23.44], [0.899, 5.93, 21.626], [0.515, 2.293, 17.554], [0.898, 8.456, 21.438], [9.568, 0.754, 18.166], [0.897, 9.712, 23.021], [6.148, 7.048, 21.918], [6.146, 3.164, 23.379], [2.971, 0.534, 18.204], [7.938, 5.836, 14.999], [0.01, 1.871, 12.269], [4.399, 5.931, 21.621], [2.647, 8.418, 23.392], [6.11, 4.59, 19.354], [6.525, 7.93, 13.793], [2.719, 9.851, 19.848], [4.454, 1.621, 14.802], [0.781, 1.465, 15.501], [8.105, 7.326, 17.89], [0.672, 7.46, 17.741], [2.239, 8.628, 15.711], [4.347, 2.139, 17.827], [2.881, 0.572, 16.04], [4.576, 5.891, 15.079], [2.07, 1.339, 11.359], [8.636, 8.395, 15.294], [6.29, 3.928, 13.707], [0.523, 9.651, 14.688], [7.488, 3.704, 15.74], [2.459, 1.893, 13.488], [8.773, 10.301, 13.434], [0.824, 8.292, 10.274], [8.612, 0.68, 11.571]]}, "run_times": ["melt and quench of 2 cells with the learned potential PET-MAD, 64 runs (164 atoms): 2,312 to 5,777 s each on 4 vCPUs (AMD EPYC, Intel Xeon).", "r²SCAN relaxation in VASP, 128 runs (164 atoms): 1,114 to 4,416 s each on 16 vCPUs (AMD EPYC, Intel Xeon).", "HSE06 single point in VASP, 4 runs (164 atoms): 1,417 to 2,151 s each on 16 vCPUs (AMD EPYC)."]}